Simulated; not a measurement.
{"formula": "Mg3Al2Si3O12", "space_group": "Ia-3d", "property": "relaxed structure and ground state", "method": {"name": "BLYP", "program": "dft", "in_general": "The crystal is relaxed with density functional theory in a plane-wave PAW code, using BLYP, a GGA functional, with spin. DFT starts from a learned potential's guess (PET-MAD or PET-OMat) where that lies near the starting structure, and from the starting structure too where the guess goes far. A few collinear magnetic orders are tried wherever a moment survives, and the relaxation keeps the starting symmetry unless such an order lowers it. All this is at 0 K, for perfectly ordered crystals, without zero-point energy, spin–orbit coupling, a Hubbard U or long-range dispersion forces."}, "values": {"volume_Å3_per_atom": 9.87, "density_g_per_cm3": 3.39, "formation_energy_eV_per_atom": -2.947, "band_gap_eV": 5.02, "least_direct_gap_eV": 5.03, "magnetic_order": "none"}, "structure": {"cell": {"a": 11.644}, "sites": [["Mg", "24c", 0.125, 0, 0.25], ["Al", "16a", 0, 0, 0], ["Si", "24d", 0.375, 0, 0.25], ["O", "96h", 0.0327, 0.549, 0.3464]], "relaxed_in": "BLYP", "starting_structure": "a measured one from the Crystallography Open Database", "before_relaxation": {"space_group": "Ia-3d", "cell": {"a": 11.454}, "sites": [["Mg", "24c", 0.125, 0, 0.25], ["Al", "16a", 0, 0, 0], ["Si", "24d", 0.375, 0, 0.25], ["O", "96h", 0.0329, 0.5503, 0.3467]]}}, "measured": ["Measured at 300 K: a = 11.454 Å (Pavese et al., American Mineralogist 80, 457, 1995; COD 9001685). The relaxed volume is 5.1% larger. In the measured cell, the relaxed fractional coordinates put every atom within 0.02 Å of its measured place."], "notes_on_the_results": {"notes": ["Relaxed Mg₃Al₂Si₃O₁₂: space group Ia-3d, 80 atoms in the primitive cell, 9.87 Å³ per atom, 3.39 g/cm³", "Neighbours: Mg has 8 O (4 at 2.23 and 4 at 2.39 Å). Al has 6 O at 1.92 Å [AlO₆ octahedron]. Si has 4 O at 1.66 Å [SiO₄ tetrahedron, angles 99 to 115°]. O has 1 Si at 1.66 Å, 1 Al at 1.92 Å (Si–O–Al 131°) and 2 Mg at 2.23 and 2.39 Å. The shortest Mg–Si distance is 2.91 Å, Mg–Al 3.25 Å, Al–Si 3.25 Å, Mg–Mg 3.57 Å and Si–Si 3.57 Å.", "Formation energy: −2.947 eV per atom, from hcp Mg (space group P6_3/mmc), fcc Al (space group Fm-3m), Si (space group Fd-3m) and O₂ molecules.", "Magnetism: no moments survive from a start with parallel spins.", "Band gap (BLYP): 5.02 eV, indirect, from H to Γ. The least direct gap is 5.03 eV, at Γ."]}, "run_times": {"this_calculation": ["The learned potential PET-MAD, first guess at the structure, which DFT may not use (80 atoms): 13 s on 4 vCPUs (Intel Xeon).", "BLYP single point, 2 runs (80 atoms): 10 s (4×4×4 k-mesh) and 14 s (3×3×3 k-mesh, spin-polarised) on 16 vCPUs (AMD EPYC).", "BLYP relaxation (80 atoms, 3×3×3 k-mesh, 7 steps): 14 s on 16 vCPUs (AMD EPYC).", "BLYP single point with band energies, 3 runs (80 atoms, 3×3×3 k-mesh): from 8 s (bands at 4 k-points) to 13 s (bands at 8 k-points) on 16 vCPUs, summing to 31 s.", "Together these used 19 vCPU-minutes."]}}